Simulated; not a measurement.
{"formula": "YSn2Se4", "space_group": "Cmcm", "property": "plasma frequency and Fermi velocity", "method": {"name": "r²SCAN+rVV10", "program": "The DFT code and BoltzTraP2 26.3.1", "known_error": "In our tests on 28 metals, its plasma frequencies missed the measured ones by 13% in the median and were mostly too high, most of all in the magnets Fe and FeSn, at 1.7 and 2.6 times the measured."}, "notes": ["BoltzTraP2 interpolated the bands from 714 irreducible k-points. The sums over the Fermi surface are at 300 K, without spin–orbit coupling. The plasma frequency is Drude's, unscreened. All electrons are taken to have one mean free path λ, which isn't calculated. Correlations that make electrons heavier are left out."], "values": {"plasma_frequency_eV": 2.46, "rms_fermi_velocity_1e5_m_per_s": 4.17, "resistivity_times_mean_free_path_1e-16_ohm_m2": 35.5, "lowest_plasma_frequency_eV": 2.31, "highest_plasma_frequency_eV": 2.6, "resistivity_times_mean_free_path_along_best_axis_1e-16_ohm_m2": 32.5, "resistivity_times_mean_free_path_along_worst_axis_1e-16_ohm_m2": 38.4}, "structure": {"cell": {"a": 3.952, "b": 13.531, "c": 13.739}, "sites": [["Y", "4c", 0, 0.1124, 0.25], ["Sn", "8f", 0, 0.3672, 0.0665], ["Se", "4a", 0, 0, 0], ["Se", "4c", 0, 0.4627, 0.25], ["Se", "8f", 0, 0.2841, 0.626]], "relaxed_in": "r²SCAN+rVV10", "starting_structure": "a calculated one from the Alexandria database"}, "ground_state": {"method": "r²SCAN+rVV10", "program": "dft", "energy_above_hull_meV_per_atom": 96, "magnetic_order": "none"}, "notes_on_the_results": {"notes": ["The plasma frequency is 2.60 eV along a, 2.46 along c and 2.31 along b, with a root mean square of 2.46. On their own k-mesh, these sums have 0.35 states per eV and atom at the Fermi level.", "The resistivity times λ is 32.5 × 10⁻¹⁶ Ω m² along c, 36.2 along a and 38.4 along b, with a harmonic mean of 35.5."]}, "run_times": {"this_property": ["r²SCAN+rVV10 single point with band energies, 7 runs (14 atoms, 180 k-points): from 17 s (bands at 50 k-points) to 79 s (bands at 320 k-points) on 16 vCPUs (Intel Xeon), summing to 6.4 min.", "BoltzTraP2, band interpolation and Boltzmann transport, 4 runs (14 atoms, 4 bands): from 2 s (50 irreducible k-points) to 5 s (714 irreducible k-points) on 4 vCPUs (AMD EPYC), summing to 12 s.", "Together these used 1.7 vCPU-hours."]}}